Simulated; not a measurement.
{"formula": "VPd2Pt3", "space_group": "P2_1/m", "property": "altermagnetism and spin splitting", "method": {"name": "r²SCAN", "program": "dft", "known_error": "Its classing of a given order agreed with a second analysis for all 137 antiferromagnets in our tests, so it is as sure as the calculated order and structure."}, "notes": ["The values leave out spin–orbit coupling.", "The remaining notes are on the crystal's structure and ground state.", "r²SCAN can give a metal moments that are too large, or that the real one lacks, and can choose the wrong order."], "structure": {"cell": {"a": 5.533, "b": 3.877, "c": 8.257, "beta": 90.35}, "sites": [["V", "2e", 0.1267, 0.25, 0.2545], ["Pd", "2e", 0.1217, 0.25, 0.9191], ["Pd", "2e", 0.6282, 0.25, 0.587], ["Pt", "2e", 0.119, 0.25, 0.5852], ["Pt", "2e", 0.6327, 0.25, 0.2482], ["Pt", "2e", 0.6322, 0.25, 0.9089]], "relaxed_in": "r²SCAN", "starting_structure": "a calculated one from the Alexandria database"}, "values": {"is_altermagnet": false, "largest_spin_moment_within_a_sphere_μB": 1.31}, "ground_state": {"method": "r²SCAN", "program": "dft", "energy_above_hull_meV_per_atom": 14, "magnetic_order": "antiferromagnetic"}, "notes_on_the_results": {"notes": ["In the calculated order, spins are opposed in all of the V–V pairs at 3.88 Å and in half at 4.71 Å. The real crystal's pattern can be another.", "It isn't an altermagnet, since a translation takes one spin's atoms to the other's, which makes the two spins' bands the same at every k-point. None of the orders that were searched is one."]}}